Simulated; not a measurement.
{"formula": "BaCaAg17", "space_group": "R3m", "property": "Bader charges", "method": {"name": "r²SCAN, with Bader's analysis of the density", "program": "our DFT code", "known_error": "In our tests on over 100 crystals, our DFT code's and VASP's mean charges of an element differed by 0.01 e in the median, and by about 0.3 e at most, in perchlorates, where our DFT code's match a calculation with all the electrons."}, "notes": ["Sites are numbered by element in the order of the structure's list, and are given only where an element's atoms differ by 0.05 e or more.", "A Bader charge is not an oxidation state: in a salt it's usually smaller, and in an alloy it also counts how the atoms share the space.", "Our own script averages the atoms' charges, and gives any maximum of the density on a bond between two like atoms of a non-metal or metalloid to those atoms.", "Electrons between the atoms, as in an electride, count as an atom's unless the density has a maximum there."], "values": {"mean_charges_e": {"Ba": 1.3, "Ca": 1.47, "Ag": -0.16}, "charges_of_unlike_sites_e": {"Ag1": -0.09, "Ag2": -0.05, "Ag3": -0.12, "Ag4": -0.2, "Ag5": -0.22, "Ag6": -0.17}, "mean_basin_volumes_Å3": {"Ba": 25.8, "Ca": 15.8, "Ag": 20.0}}, "structure": {"cell": {"a": 9.663, "c": 14.147}, "sites": [["Ba", "3a", 0, 0, 0.0005], ["Ca", "3a", 0, 0, 0.3201], ["Ag", "3a", 0, 0, 0.5561], ["Ag", "3a", 0, 0, 0.7523], ["Ag", "9b", 0.1675, 0.8325, 0.4923], ["Ag", "9b", 0.1695, 0.8305, 0.1455], ["Ag", "9b", 0.169, 0.831, 0.8392], ["Ag", "18c", 0.0371, 0.3672, 0.3252]], "relaxed_in": "r²SCAN", "starting_structure": "a calculated one from the Alexandria database"}, "ground_state": {"method": "r²SCAN", "program": "our DFT code", "energy_above_hull_meV_per_atom": 13, "magnetic_order": "none"}, "run_times": {"this_property": ["Our DFT code, r²SCAN single point with Bader charges (19 atoms, 256 k-points): 56 s on 16 vCPUs (Intel Xeon)."]}}